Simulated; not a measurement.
{"formula": "Ba3SnAs4", "space_group": "Pnma", "property": "spin–orbit splittings at the band edges", "method": {"name": "r²SCAN with spin–orbit coupling", "program": "dft", "known_error": "In our tests on 11 semiconductors with no atom heavier than tellurium, r²SCAN's split-off energies were typically 5% under the measured ones (in Carrier and Wei, arXiv:cond-mat/0403409), while its gaps are usually too narrow, and its spin splittings have had only one test against measurement (Sakano et al., arXiv:1205.3005)."}, "notes": ["The bands, and so the gap, were made self-consistent with spin–orbit coupling, with no atom moved.", "The crystal has an inversion, which with time reversal keeps every level twofold, so no band's spins are split.", "Coordinates of k are in the reciprocal axes of the conventional cell."], "caution": "The crystal's structure or ground state is in some doubt; see the notes after the results.", "structure": {"cell": {"a": 8.836, "b": 11.198, "c": 10.265}, "sites": [["Ba", "4c", 0.1584, 0.25, 0.0955], ["Ba", "8d", 0.0454, 0.5517, 0.3137], ["Sn", "4c", 0.2704, 0.25, 0.548], ["As", "4c", 0.0277, 0.25, 0.4066], ["As", "4c", 0.1928, 0.25, 0.7883], ["As", "8d", 0.1271, 0.5361, 0.9664]], "relaxed_in": "r²SCAN+rVV10", "starting_structure": "a calculated one from the Alexandria database"}, "values": {"r²SCAN_gap_without_the_coupling_eV": 0.8, "r²SCAN_gap_with_the_coupling_eV": 0.79, "valence_top_at": "near k = (0.42, 0, 0)", "conduction_bottom_at": "near k = (0, 0, 0.42)", "valence_spin_splitting_meV": 0, "valence_spin_splitting_coefficient_α_eV_Å": 0, "conduction_spin_splitting_meV": 0, "conduction_spin_splitting_coefficient_α_eV_Å": 0}, "ground_state": {"method": "r²SCAN+rVV10", "program": "dft", "energy_above_hull_meV_per_atom": 28, "magnetic_order": "none"}, "notes_on_the_results": {"notes": ["Without the coupling, neither edge is a threefold level that lies clear of the other bands, so no split-off energy is given.", "The remaining notes are on the crystal's structure and ground state.", "At its size, the gap in r²SCAN+rVV10 is typically 20 to 40% too narrow, by our tests, and can be under half the real one."]}, "run_times": {"this_property": ["r²SCAN single point (32 atoms, 12 k-points): 24 s on 4 vCPUs (Intel Xeon).", "r²SCAN single point (32 atoms, 54 k-points): 11 s on 16 vCPUs (AMD EPYC).", "r²SCAN single point with band energies, 3 runs (32 atoms, 24 k-points): from 14 s (bands at 14 k-points) to 29 s (bands at 59 k-points) on 16 vCPUs, summing to 70 s.", "r²SCAN+SOC single point with band energies (32 atoms, 3×3×3 k-mesh, with a search for the band edges over many further k-points): 55 s on 16 vCPUs (AMD EPYC).", "Together these used 38 vCPU-minutes."]}}